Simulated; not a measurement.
{"formula": "SbP5O14", "space_group": "Pnma", "property": "point defect", "of": {"defect": "N on O's site", "site": ["O", "8d", 0.1248, 0.5026, 0.6755]}, "method": {"name": "r²SCAN supercell at one k-point, searched from several starting structures in PBEsol, relaxed in VASP, given its energies by single points in our DFT code, corrected for its size, and set against HSE06's band edges", "program": "VASP 6.6.1 for the supercells' structures, with our DFT code for their energies, our DFT code for the band edges and the permittivity, and pydefect 0.10.1 for the correction", "known_error": "Twenty-four acceptors' levels were 0.26 eV from measured ones on average, and mostly too deep; formation energies were 0.5 eV off for Schottky and Frenkel pairs, nearly all in halides, and a like calculation of neutral oxygen vacancies was 0.8 eV off. All those tests but the oxygen vacancies' had VASP's energies for the supercells, and not our DFT code's. The cells weren't relaxed again in our DFT code, which would usually change the energies only slightly. A capture's relaxation and emission peak are more sensitive to that."}, "notes": ["The remaining notes are on the crystal's structure and ground state.", "The gap in r²SCAN is typically 20 to 30% too narrow, by our tests.", "With spin–orbit coupling a gap in r²SCAN is usually too narrow, so it needn't be nearer the real one than the gap without."], "caution": "Some of these results are doubtful; see the notes after them.", "structure": {"cell": {"a": 8.739, "b": 12.884, "c": 9.117}, "sites": [["Sb", "4c", 0.0207, 0.25, 0.083], ["P", "4c", 0.435, 0.25, 0.0056], ["P", "8d", 0.0029, 0.582, 0.2999], ["P", "8d", 0.248, 0.5652, 0.7721], ["O", "4c", 0.2768, 0.25, 0.9492], ["O", "4c", 0.4707, 0.25, 0.165], ["O", "8d", 0.0059, 0.6305, 0.156], ["O", "8d", 0.0296, 0.1536, 0.5641], ["O", "8d", 0.1248, 0.5026, 0.6755], ["O", "8d", 0.1511, 0.1161, 0.1617], ["O", "8d", 0.1559, 0.526, 0.3491], ["O", "8d", 0.1737, 0.6259, 0.8893]], "relaxed_in": "r²SCAN", "starting_structure": "a guess, made by putting other elements into another crystal's structure, and relaxing or resizing it with learned potentials"}, "values": {"host_band_gap_eV": 6.32, "stable_charges": [0, -1], "further_charges_may_be_stable": true, "transition_levels": [{"charges": "0/-1", "above_valence_band_eV": 1.16, "below_conduction_band_eV": 5.16}], "formation_energy_with_fermi_level_at_valence_band_top_eV": {"0": 2.62, "-1": 3.79}, "formation_energy_with_fermi_level_in_mid_gap_eV": 0.62, "growth_for_these_energies": {"favours_the_defect": "most", "chemical_potentials_from_elements_at_0_K_eV": {"N": -1.03, "O": -2.97}, "in_equilibrium_with": ["N₂ gas at 1000 K and 1 bar", "elemental P", "solid Sb₂P₄O₁₃ (structure by analogy)"]}, "unpaired_electrons": {"0": 1, "-1": 0}, "capture_of_a_carrier": {"charge_before": 0, "captures": "electron", "zero_phonon_line_eV": 5.16, "relaxation_energy_eV": 1.54, "mean_phonon_energy_meV": 87, "huang_rhys_factor": 17.7, "classical_barrier_to_nonradiative_capture_eV": 2.13, "emission_peak_if_radiative_eV": 3.62, "emission_width_at_300_K_eV": 0.89}}, "ground_state": {"method": "r²SCAN", "program": "our DFT code", "energy_above_hull_meV_per_atom": 0, "magnetic_order": "none"}, "notes_on_the_results": {"notes": ["Charges from +1 to −1 were calculated, in a supercell of 80 atoms whose images lie 8.7 Å apart. There, at one mean-value k-point, away from Γ, VASP relaxed twelve defect structures with PBEsol, and then, with r²SCAN, the best at each charge that the defect held. A relaxation stops, often at its first step in the second functional, once it is predicted to gain under 4 meV more in the first or 8 meV in the second, and that gain is counted. One that runs out of steps may have up to 50 meV left. The size correction (after Kumagai and Oba) uses a static permittivity of 11 to 21 by axis. Of three sites it is on the one that is lowest at a charge of −1, by 1.10 and 1.19 eV in PBEsol. Its other charges were started only there, and on another site its levels may differ. Of the eight sites that O has, only three were calculated.", "Aligned by the mean electrostatic potential, HSE06's valence-band top lies 0.61 eV below r²SCAN's, and its conduction-band bottom 0.30 eV above r²SCAN's, whose gap is 5.41 eV with the supercell's settings. These values leave out spin–orbit coupling, which narrows the ground state's gap by 0.14 eV. Unless it is said below, a deep level stays put while those edges move, so its depth changes by that edge's shift.", "The formation energies and levels are from single points in our DFT code with r²SCAN, at the same k-point, on the structures that VASP relaxed: the perfect cell's and the defect's at charges of +1, 0 and −1. The elements' energies are our DFT code's too, as the chemical potentials are. The structures, the spins, the orbitals that decide which states count and the relaxation that follows a capture are VASP's. So are r²SCAN's own gap and band edges above, and the energy by which the perfect crystal traps a carrier, which therefore compares only roughly with the energies here.", "At a charge of −1, it has 2 P at 1.55 Å, where O had 2 P at 1.58 to 1.61 Å. At a charge of 0, with one unpaired electron and 55% of the atoms' spin on one N, it has 2 P at 1.61 Å, where O had 2 P at 1.58 to 1.61 Å.", "At a charge of 0 the defect can capture an electron from the conduction-band bottom, which frees 5.16 eV. The atoms then move, by 3.7 amu^½ Å in mass-weighted distance, and give 1.54 eV to phonons, so the emission peaks at 3.62 eV. Of that relaxation, 0.57 eV is the correction for the cell's size, mostly for the ions' polarisation beyond it. The motion and its forces are only those within the cell. By the forces that set off that motion, the phonons' mean energy is 87 meV, and so the Huang–Rhys factor is 18. That makes the band 0.86 eV wide at half its height in the cold, and 0.89 eV at 300 K. The two states' parabolas cross 2.1 eV up, which is the classical barrier to capture without light. Any error in HSE06's gap passes into these energies. Stiff modes rule the phonons' mean energy, so the Huang–Rhys factor is a lower bound. The electron is taken from its band's edge, though by this method it first traps itself in this crystal, by 1.72 eV, which would lower the zero-phonon line by as much. In our tests in GaN, this method's emission peaks were 0.15 to 0.9 eV too low.", "These further numbers aren't settled. A state at a charge of +1 isn't counted, since a carrier is too loosely held for this method to be trusted on its energy. If it is counted, then by r²SCAN's own states, at +1, 0 and −1, (+1/0) lies 0.11 eV above the valence-band top. A carrier in a wide orbital is counted from its band edge there, and moves with it from r²SCAN to HSE06. The energy of so spread a hole depends on the cell. At its one k-point, the perfect crystal's highest filled level lies 0.04 eV below the valence-band top.", "N₂ and O₂ are taken as no richer than at 1000 K and 1 bar, and all else is at 0 K. With the Fermi level less than 2.54 eV below the conduction-band bottom its energy is below zero, so it would form until it had pushed the Fermi level back.", "Only the nearest neighbours are listed, so longer bonds may be left out. HSE06 often makes so wide a gap too narrow, by a few tenths of an eV or, in the widest, by over 2 eV, so levels may lie further from one edge or both than is given, and one just inside the true gap may be missed. The edges' error also passes into the formation energies of charged states, and of those with a shallow or localised carrier.", "The remaining notes are on the crystal's structure and ground state.", "The ground state's band edges weren't searched for again with spin–orbit coupling, so its gap with that may be too wide."]}, "run_times": {"this_property": ["Our DFT code, r²SCAN single point (80 atoms, 12 k-points): 10 s on 16 vCPUs (AMD EPYC).", "Our DFT code, HSE06 single point with band energies (80 atoms, 4 k-points, bands at 2 k-points): 5.6 min on 32 vCPUs (Intel Xeon).", "Our DFT code, r²SCAN single point with band energies (80 atoms, 24 k-points, bands at 4 k-points): 55 s on 16 vCPUs (Intel Xeon).", "Our DFT code, r²SCAN DFPT Γ-point phonons, permittivity and Born charges with their ground state (80 atoms, 12 k-points, further k-points of its own for the field's response): 4.3 min on 16 vCPUs (AMD EPYC).", "pydefect, finite-size charge corrections, 13 runs: 2 to 3 s each on 4 vCPUs (AMD EPYC), summing to 37 s.", "Our DFT code, r²SCAN single point, 4 runs (80 atoms, 1 k-point): from 23 s to 94 s (spin-polarised) on 4 vCPUs (Intel Xeon), summing to 4.2 min.", "Its runs, timed or not, include those on the perfect crystal, and any on an element, but not those behind its hull of competing phases."]}}